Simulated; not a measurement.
{"formula": "YNi3P2", "space_group": "C2/m", "property": "Bader charges", "method": {"name": "r²SCAN, with Bader's analysis of the density", "program": "our DFT code", "known_error": "In our tests on over 100 crystals, our DFT code's and VASP's mean charges of an element differed by 0.01 e in the median, and by about 0.3 e at most, in perchlorates, where our DFT code's match a calculation with all the electrons."}, "notes": ["Sites are numbered by element in the order of the structure's list, and are given only where an element's atoms differ by 0.05 e or more.", "A Bader charge is not an oxidation state: in a salt it's usually smaller, and in an alloy it also counts how the atoms share the space.", "Our own script averages the atoms' charges, and gives any maximum of the density on a bond between two like atoms of a non-metal or metalloid to those atoms.", "Electrons between the atoms, as in an electride, count as an atom's unless the density has a maximum there."], "values": {"mean_charges_e": {"Y": 1.75, "Ni": -0.02, "P": -0.85}, "charges_of_unlike_sites_e": {"P1": -0.85, "P2": -0.67, "P3": -1.02}, "mean_basin_volumes_Å3": {"Y": 13.6, "Ni": 11.4, "P": 16.0}}, "structure": {"cell": {"a": 14.915, "b": 3.698, "c": 9.083, "beta": 106.81}, "sites": [["Y", "2a", 0, 0, 0], ["Y", "4i", 0.1537, 0, 0.7005], ["Ni", "2d", 0, 0.5, 0.5], ["Ni", "4i", 0.0473, 0, 0.34], ["Ni", "4i", 0.2193, 0, 0.3932], ["Ni", "4i", 0.3251, 0, 0.032], ["Ni", "4i", 0.3703, 0, 0.7913], ["P", "4i", 0.2008, 0, 0.1309], ["P", "4i", 0.3606, 0, 0.547], ["P", "4i", 0.4687, 0, 0.2201]], "relaxed_in": "r²SCAN", "starting_structure": "a calculated one from the Alexandria database"}, "ground_state": {"method": "r²SCAN", "program": "our DFT code", "energy_above_hull_meV_per_atom": 9, "magnetic_order": "none"}, "run_times": {"this_property": ["Our DFT code, r²SCAN single point with Bader charges (18 atoms, 432 k-points): 47 s on 16 vCPUs (AMD EPYC)."]}}